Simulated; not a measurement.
{"formula": "Rb3CrF6", "space_group": "Fm-3m", "property": "magnetic ordering temperature, exchange couplings and magnons", "method": {"name": "r²SCAN+U (U = 1 eV on Cr) fit to collinear orders' energies, with a classical Monte Carlo", "program": "The DFT code and UppASD 6.0.2", "known_error": "On oxides and fluorides with a U it was mostly too low, and came within a quarter of the measured ordering temperature for 7 of 9 in our first test but only 1 of 11 in a second, where it gave 0.1 to 2 times the measured one, and it was far too high for a ferromagnetic iodide."}, "notes": ["These values belong to the calculated collinear order, which may well not be the real one, and another order would have others.", "The couplings are from the energies of collinear orders, with the relaxed crystal held. 10 runs were made, in cells of up to 40 atoms. The k-meshes have 12 to 36 points.", "The model leaves out anisotropy, which can hold a collinear order against a small gain.", "The Curie–Weiss temperature is much rougher than an ordering temperature, and can have the wrong sign where couplings compete.", "A coupling's neighbours are the number of such pairs that an atom of its first site has, on average.", "With the same couplings, quantum spins S would have mean-field and Curie–Weiss temperatures (S + 1)/S times as large as these classical ones.", "With a U the couplings and magnons may still be too strong. Classical spins order too low, which can hide that in the temperature.", "The remaining notes are on the crystal's structure and ground state.", "In our tests on five chlorides and bromides, the gap in r²SCAN with a U was up to 1.5 eV too narrow. We have tested no fluoride, whose gap may be several eV too narrow.", "r²SCAN+U can choose the wrong magnetic order, or give one to a crystal that really has none."], "caution": "Some of these results are doubtful; see the notes after them.", "structure": {"cell": {"a": 9.035}, "sites": [["Rb", "4a", 0, 0, 0], ["Rb", "8c", 0.25, 0.25, 0.25], ["Cr", "4b", 0.5, 0.5, 0.5], ["F", "24e", 0.2884, 0, 0]], "relaxed_in": "r²SCAN+U (U = 1 eV on Cr)", "starting_structure": "a calculated one from the Materials Cloud three-dimensional crystals database, as copied in the data set Massive Atomic Diversity"}, "values": {"curie_temperature_K": null, "mean_field_temperature_K": null, "curie_weiss_temperature_K": -0.88, "model_keeps_the_order": false, "magnon_bandwidth_meV": null, "mean_spins_with_what_they_induce_μB": {"Cr": 3.0}, "chief_couplings": [{"pair": "Cr–Cr", "distance_Å": 6.39, "neighbours": 12, "J_meV": -0.02}, {"pair": "Cr–Cr", "distance_Å": 9.03, "neighbours": 6, "J_meV": -0.01}]}, "ground_state": {"method": "r²SCAN+U", "program": "dft", "energy_above_hull_meV_per_atom": 13, "magnetic_order": "ferromagnetic", "kind_of_order_is_decided_in_this_method": false}, "notes_on_the_results": {"notes": ["They are fitted to E = −Σ J e·e over pairs of unit vectors, so a positive J favours parallel spins. There are 2 couplings, out to 9.0 Å, which take in those of longer bonds. The fit misses the energies by 0.00 meV per spin, where those energies span 0.14 meV per spin. One of the orders lies 0.14 meV per spin below the calculated order.", "All of one atom's couplings add up to: Cr −0.23 meV.", "Cooled in UppASD, the model ends in another collinear order, 0.14 meV per spin below this order. In that state the Cr–Cr pairs at 6.39 Å that are parallel in this order have a mean cosine of −0.33, and the Cr–Cr pairs at 9.03 Å that are parallel in this order have a mean cosine of +0.33.", "In a classical Monte Carlo (UppASD) the cooled state orders at 0.07 K, against 0.21 K in mean field. Since that state isn't the collinear order that was calculated, neither of its temperatures is given as a value.", "The remaining notes are on the crystal's structure and ground state.", "The crystal lies 13 meV per atom above another structure of this formula, one built by analogy with a form of Na₃CrF₆, in space group P2_1/c.", "The magnetic order is undecided, since the lowest states are too close to rank with confidence."]}, "run_times": {"this_property": ["r²SCAN+U single point, 6 runs (spin-polarised): from 15 s (20 atoms, 36 k-points) to 31 s (40 atoms, 16 k-points) on 4 vCPUs (AMD EPYC), summing to 2.2 min.", "r²SCAN+U single point, 4 runs (40 atoms, 12 k-points, spin-polarised): 11 to 15 s each on 16 vCPUs (AMD EPYC), summing to 49 s.", "UppASD, classical Heisenberg Monte Carlo temperature scan with the model's ground state (1 spin and 9 couplings per cell, supercells of some thousands of spins): 19 s on 16 vCPUs (Intel Xeon).", "Together these used 27 vCPU-minutes."]}}